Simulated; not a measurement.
{"reaction": "SeI2 → SeI + I", "what": "Loss of I from selenium diiodide as a radical, in the gas", "about": "Each species is calculated as one uncharged molecule in vacuum, in its lowest form found, whatever its form in a real solid, liquid or vapour. Molecules are chosen to fill series, and some have never been made.", "series": ["Loss of I from MI2 as a radical, in the gas", "Loss of X from SeX2 as a radical, in the gas", "Loss of I from SeIZ as a radical, in the gas"], "method": {"program": "The DFT code, in Gaussian basis sets, with all electrons and scalar relativity (X2C).", "structures": "Shapes, conformers and spins were searched with the learned potential OrbMol-v2. The lowest few of each spin were then relaxed in PBE0-D3(BJ), which also gave the harmonic vibrations. That used x2c-TZVPPall on C and H, and the energies' basis on other atoms.", "energies": "Single points on those structures, each with a search for lower electronic states, in x2c-TZVPPall (quadruple zeta from K on) with added diffuse functions, and with no counterpoise correction. Open shells are unrestricted, and so is a singlet where that lowers it. Each species has the spin that is lowest in ωB97M-V, which is the main method. ωB97M(2) is a double hybrid.", "CCSD(T)": "On restricted Hartree–Fock orbitals, in x2c-TZVPPall, plus MP2's change on going to x2c-QZVPPall with added diffuse functions. Hf to Hg instead have cc-pwCVTZ-PP and cc-pwCVQZ-PP, with core potentials. The valence is correlated, with any shells just under it, and the rest is frozen. It isn't extrapolated to a complete basis.", "thermal_terms": "An ideal gas at 1 bar, of rigid rotors with PBE0-D3(BJ)'s unscaled harmonic vibrations. The entropy of modes under about 100 cm⁻¹ is damped by Grimme's formula. Only one conformer counts, so entropies and free energies of floppy molecules are rough. All the methods share these terms, and the spin–orbit shift.", "charges_and_bond_orders": "Intrinsic charges and spin populations come from the DFT code's own form of intrinsic atomic orbitals, and bond orders are Wiberg–Mayer indices in similar orbitals.", "spin_orbit_coupling": "Its shift is that of self-consistent two-component PBE0, in a triple-zeta basis with spin–orbit core potentials on heavy atoms. A light degenerate radical has its first-order lowering instead, and a free F, Cl or Br atom has its hydride's shift plus that lowering (an atom's from the DFT code's built-in PBE atom)."}, "check_against_measurements": "On 36 measured main-group bond enthalpies (nearly all to H, halogens or alkyls, and none of them to Ga or In), ωB97M-V is off by a mean of 10 kJ/mol (3.1%), and passes the marks that were set beforehand. Its changes between like molecules are 18% off, and 40 of the 40 clear ones have the right sign. The other methods' mean errors are PBE0-D3(BJ) 4.7% on 39, r²SCAN-D4 5.4% on 39, ωB97M(2) 3.3%, CCSD(T) 3.3% on 38. Cases that the two ωB97M functionals were probably fitted to don't count for those.", "check_of_the_search": "Of 139 random reactions that were searched again, with 2.5 times the effort and other random starts, 0 of 263 species and 2 of 32 saddles came out over 4 kJ/mol lower. The largest fall in a barrier was 41 kJ/mol (13%). The reaction enthalpies moved by a mean of 0.1 kJ/mol (0.04%). That leaves out 1 whose repeat hadn't ended.", "doubts": ["SeI has a degenerate ground state, whose spin–orbit lowering (about 15 kJ/mol to first order) is treated only roughly, and may be missed in part or wholly. Every method shares that error."], "products_less_reactants": {"enthalpy_at_298_K_kJ_per_mol": {"ωB97M-V": 132.6, "PBE0-D3(BJ)": 150.4, "r²SCAN-D4": 144.9, "ωB97M(2)": 147.0, "CCSD(T)": 143.3}, "agreement": "The 5 values agree on its sign. They span 18 kJ/mol, or 13% of ωB97M-V's.", "its_parts_kJ_per_mol": {"ωB97M-V electronic energy": 179.0, "spin–orbit shift": -46.2, "PBE0-D3(BJ) zero-point energy": -1.8, "heating to 298 K": 1.5}, "PBE0-D3(BJ)_entropy_at_298_K_J_per_mol_K": 114, "ωB97M-V_Gibbs_energy_at_1_bar_kJ_per_mol": {"298 K": 99, "500 K": 75, "700 K": 51}, "D3(BJ)_dispersion's_part_of_PBE0's_value_kJ_per_mol": 7.8}, "the_broken_bond_in_PBE0-D3(BJ)": {"ligand": "I", "distances_Å": {"Se–I": 2.501}, "bond_order": 1.0, "relaxed_force_constant_N_per_m": 180, "ligand's_intrinsic_charge_e": 0.0, "ligand's_Bader_charge_e": -0.01, "electronic_energy_to_part_the_unrelaxed_fragments_kJ_per_mol": 199, "their_relaxation_afterwards_kJ_per_mol": {"the rest": -2, "the ligand": 0}}, "ceilings_on_the_rate": {"method": "A rough ceiling, as no path was searched: the equilibrium constant, times the rate at which the two products would rejoin if every collision of hard spheres 5 Å across did so, and at most kT/h. A barrier to rejoining, a change of spin or the need to line up makes the real rate lower, perhaps by powers of ten. It's the forward rate alone, in the high-pressure limit, so a small molecule at a reactor's pressure can be far slower, and a surface far faster. The rates aren't checked against measurements, and an error of 10 kJ/mol changes one 8-fold at 300 °C. The methods share their entropies, whose error can be tenfold too, and isn't in the spread.", "200 °C": {"log10_of_the_rate_per_s": {"ωB97M-V": 1.0, "PBE0-D3(BJ)": -1.0, "r²SCAN-D4": -0.4, "ωB97M(2)": -0.6, "CCSD(T)": -0.2}, "spread_across_methods_in_powers_of_ten": 2.0, "in_ωB97M-V": {"set_by": "the products' parting", "ΔH_kJ_per_mol": 133, "log10_of_the_prefactor_of_exp(−ΔH/RT)_per_s": 15.7}}, "300 °C": {"log10_of_the_rate_per_s": {"ωB97M-V": 3.6, "PBE0-D3(BJ)": 1.9, "r²SCAN-D4": 2.4, "ωB97M(2)": 2.2, "CCSD(T)": 2.6}, "spread_across_methods_in_powers_of_ten": 1.6, "in_ωB97M-V": {"set_by": "the products' parting", "ΔH_kJ_per_mol": 133, "log10_of_the_prefactor_of_exp(−ΔH/RT)_per_s": 15.7}}, "400 °C": {"log10_of_the_rate_per_s": {"ωB97M-V": 5.3, "PBE0-D3(BJ)": 4.0, "r²SCAN-D4": 4.4, "ωB97M(2)": 4.2, "CCSD(T)": 4.5}, "spread_across_methods_in_powers_of_ten": 1.4, "in_ωB97M-V": {"set_by": "the products' parting", "ΔH_kJ_per_mol": 133, "log10_of_the_prefactor_of_exp(−ΔH/RT)_per_s": 15.7}}}, "species": [{"species": "SeI2", "name": "selenium diiodide", "formula": "I2Se", "spin": "singlet", "starts_relaxed": {"by the learned potential": 8, "by DFT, until clearly higher": 3}, "in_PBE0-D3(BJ)": {"bonds_to_the_centre": [{"ligand": "I", "count": 2, "distances_Å": {"Se–I": 2.501}, "bond_order": 1.0, "relaxed_force_constant_N_per_m": 180, "ligand's_intrinsic_charge_e": 0.0}], "angles_degrees": {"I–Se–I": [104]}, "centre's_charge_e": {"intrinsic": 0.0, "Bader": 0.03}, "dipole_moment_D": 0.1, "highest_filled_level_eV": -6.62, "orbital_gap_eV": 3.31, "zero_point_energy_kJ_per_mol": 3.5, "entropy_at_298_K_J_per_mol_K": 331, "strongest_harmonic_infrared_bands_[cm⁻¹,km/mol]": [[254, 13]], "atoms_Å": "Se 0.000 0.000 0.000; I -0.760 -0.463 2.337; I 2.059 -1.396 -0.257"}}, {"species": "SeI", "name": "selenium monoiodide", "formula": "ISe", "spin": "doublet", "⟨S²⟩_in_ωB97M-V": 0.755, "starts_relaxed": {"by the learned potential": 8, "by DFT, until clearly higher": 1}, "in_PBE0-D3(BJ)": {"bonds_to_the_centre": [{"ligand": "I", "count": 1, "distances_Å": {"Se–I": 2.44}, "bond_order": 1.29, "relaxed_force_constant_N_per_m": 226, "ligand's_intrinsic_charge_e": 0.1}], "centre's_charge_e": {"intrinsic": -0.1, "Bader": -0.04}, "centre's_intrinsic_spin_population": 0.84, "dipole_moment_D": 0.4, "highest_filled_level_eV": -6.52, "orbital_gap_eV": 2.12, "zero_point_energy_kJ_per_mol": 1.7, "entropy_at_298_K_J_per_mol_K": 264, "strongest_harmonic_infrared_bands_[cm⁻¹,km/mol]": [[281, 3]], "atoms_Å": "Se 0.000 0.000 0.000; I -0.074 -2.265 0.904"}}, {"species": "I", "name": "iodine atom", "formula": "I", "smiles": "[I]", "spin": "doublet", "⟨S²⟩_in_ωB97M-V": 0.753}], "run_times": ["search over shapes, conformers and spins, with the learned potential OrbMol-v2, 2 runs (2 to 3 atoms): 11 to 14 s each on 4 vCPUs (AMD EPYC).", "PBE0-D3(BJ) relaxations and vibrations, in the DFT code, 3 runs (1 to 3 atoms): 6 to 166 s each on 4 vCPUs (AMD EPYC).", "single points in four functionals, with PBE0's charges and bond orders, in the DFT code, 3 runs (1 to 3 atoms): 7 to 124 s each on 4 vCPUs (AMD EPYC).", "PBE0 single points without and with spin–orbit coupling, in the DFT code, 3 runs (1 to 3 atoms): 4 to 17 s each on 4 vCPUs (AMD EPYC).", "CCSD(T) in a triple-zeta basis, and MP2 in a quadruple-zeta one, in the DFT code (3 atoms): 16 s on 8 vCPUs (AMD EPYC).", "CCSD(T) in a triple-zeta basis, and MP2 in a quadruple-zeta one, in the DFT code, 2 runs (1 to 2 atoms): 5 to 27 s each on 4 vCPUs (AMD EPYC).", "PBE0-D3(BJ) single points of the two unrelaxed fragments, in the DFT code (2 atoms): 13 s on 4 vCPUs (AMD EPYC)."]}